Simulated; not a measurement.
{"material": "an amorphous solid of 25.0% Na₂O, 75.0% SiO₂ by moles", "nominal_atomic_percent": {"Na": 16.67, "O": 58.33, "Si": 25.0}, "how_its_cells_were_made": "The learned potential PET-MAD-S 1.6 cooled 6 melts of about 96 atoms (starting temperature 3500 to 4200 K) at 77 to 93 K/ps, with its pressure corrected to DFT's, to 45% of their starting temperature, and then to 300 K in a few ps. VASP, in r²SCAN+rVV10 without spin, then relaxed each glass's atoms and volume at 0 K. Springs kept the hot anions from pairing. So fast a quench leaves more disorder than a real glass has, and the composition may really crystallise or unmix.", "cell": "Number 2 of 6. One cell's values scatter about the glass's.", "atoms_in_the_cell": {"Na": 16, "O": 56, "Si": 24}, "structure": {"method": "A learned potential's quench, last relaxed in r²SCAN+rVV10 by our DFT code.", "cubic_cell_side_angstrom": 11.001, "positions_angstrom": {"Na": [[1.62, 2.5, 6.12], [1.69, 0.29, 3.35], [7.29, 8.93, 7.3], [8.89, 3.83, 10.01], [2.04, 5.96, 5.22], [7.78, 6.08, 8.94], [9.65, 0.9, 6.72], [4.85, 0.11, 4.56], [8.22, 9.74, 4.35], [8.74, 5.13, 1.97], [2.72, 6.45, 1.66], [4.02, 9.08, 6.38], [8.95, 1.02, 1.58], [5.98, 6.87, 5.4], [10.91, 5.3, 7.85], [10.66, 10.61, 9.07]], "O": [[4.01, 8.18, 2.45], [5.16, 1.56, 8.62], [4.75, 5.46, 1.26], [5.95, 7.03, 7.82], [10.99, 2.88, 4.26], [3.0, 9.81, 4.33], [1.59, 10.02, 0.73], [6.79, 4.47, 6.01], [8.76, 2.71, 5.57], [9.4, 0.7, 4.02], [6.67, 10.51, 10.05], [3.98, 9.98, 10.51], [3.77, 7.29, 4.98], [8.11, 7.71, 5.5], [0.58, 1.61, 8.05], [10.04, 5.94, 10.04], [5.79, 9.89, 1.45], [6.41, 7.38, 1.76], [4.81, 3.83, 4.51], [9.18, 0.56, 10.32], [4.16, 3.04, 2.14], [5.61, 10.5, 6.83], [5.24, 7.16, 10.36], [0.28, 4.46, 1.84], [7.61, 0.79, 8.0], [7.15, 2.16, 10.16], [10.06, 7.03, 3.72], [0.5, 3.04, 10.36], [2.25, 4.15, 3.64], [1.66, 7.63, 3.43], [1.91, 4.74, 6.98], [2.18, 1.06, 10.21], [3.59, 8.06, 8.41], [2.67, 3.16, 8.86], [8.81, 3.01, 2.77], [5.95, 1.97, 6.14], [3.78, 5.58, 8.85], [0.0, 9.24, 4.8], [0.99, 7.31, 0.6], [9.98, 9.65, 7.22], [1.29, 2.33, 1.91], [10.44, 8.7, 10.53], [10.75, 9.09, 2.24], [5.06, 1.12, 0.28], [4.88, 3.53, 10.53], [6.1, 9.08, 3.89], [8.81, 4.33, 7.76], [1.77, 9.73, 9.18], [1.06, 7.19, 8.96], [2.54, 4.3, 0.52], [1.54, 8.69, 6.87], [9.16, 5.2, 5.24], [3.12, 1.78, 4.34], [7.25, 5.46, 0.12], [10.58, 7.14, 6.28], [4.43, 3.86, 7.08]], "Si": [[9.35, 6.79, 5.21], [6.04, 0.9, 7.38], [5.39, 10.55, 0.07], [1.44, 2.18, 9.24], [0.16, 8.22, 3.56], [10.96, 8.76, 6.38], [3.61, 3.12, 3.68], [5.51, 2.14, 10.1], [4.73, 6.91, 8.82], [1.14, 3.52, 0.75], [2.46, 10.5, 10.42], [2.02, 8.35, 8.37], [0.01, 7.13, 10.23], [7.77, 0.7, 9.65], [0.86, 3.46, 3.07], [3.15, 4.41, 7.92], [6.01, 6.33, 0.57], [3.19, 8.31, 3.9], [9.35, 2.29, 4.06], [4.13, 4.03, 0.86], [5.61, 8.62, 2.47], [8.39, 4.15, 6.25], [0.45, 8.87, 0.81], [5.49, 3.52, 5.95]]}}, "density": {"method": "The volume that VASP's r²SCAN+rVV10 gave after the learned potential's quench.", "known_error": "It was 4% from the measured density (root mean square) in 45 oxide glasses and dense films.", "g_per_cm3": 2.42}, "thermal_conductivity": {"method": "Calculated by the harmonic theory of Allen and Feldman, in r²SCAN+rVV10 without spin, by our plane-wave PAW DFT code. That relaxed the cell's atoms again at its volume, to 0.003 eV/Å, and found its force constants by perturbation theory, at 500 eV and Γ. They were interpolated to 4×4×4 wavevectors, with the long-ranged forces of the Born charges. A mode's diffusivity sums its couplings to the others by the heat flux, and we gave that sum's delta function a Gaussian's standard deviation of 1.3 meV, which is four spacings of the lower half of the modes. The modes have Bose–Einstein statistics, and the structure is frozen at every temperature. Anharmonicity, the long free paths of sound waves, any electrons' heat and a film's interfaces are left out.", "known_error": "It usually reads low, and it failed its check on films. For about 55 bulk oxide glasses at room temperature, it gave a median 0.8 of the measured value, and 0.65 to 1.1 for eight in ten. About a quarter of those were measured as diffusivities, which we multiplied by our own heat capacities. For 19 oxide and nitride films the median was 0.8 too, but that range was 0.5 to 1.6, and it predicted the changes between one laboratory's films no better than assuming none. In–Zn and In–Ga–Zn oxides read 0.45 to 0.75, and no oxide of Hf or Zr could be checked. Other temperatures are nearly unchecked, and the cold values can be much lower still, as Si₃N₄'s was at 100 K.", "at_300_k_w_per_m_k": 0.714, "along_x_y_and_z_at_300_k_w_per_m_k": [0.631, 0.687, 0.825], "by_temperature_w_per_m_k": {"100 K": 0.403, "150 K": 0.531, "200 K": 0.614, "250 K": 0.671, "300 K": 0.714, "400 K": 0.774, "500 K": 0.811, "600 K": 0.836}}, "dielectric_response": {"method": "Perturbation theory in r²SCAN+rVV10 by our DFT code, on a shifted 2×2×2 mesh, with the ions' part from the harmonic modes at Γ. One soft mode can dominate that part in a cell.", "known_error": "These weren't themselves checked against measurements. In 356 oxide cells both constants were a median 2% above those of a method in VASP, whose static constant erred by about 25% against measured oxides. That one was 1.6 to 1.8 times too high for five of nine films with much La or Zr, and only 0.4 to 0.6 of the four highest measured constants, those of Nb₂O₅, SrTa₂O₆, LaLuO₃ and a bismuth borate.", "electronic_dielectric_constant": 2.25, "static_dielectric_constant": 6.64, "mean_born_charges_e": {"Na": 1.08, "O": -1.57, "Si": 2.95}}, "run_times": ["r²SCAN+rVV10 relaxation, perturbation theory with a field and Allen–Feldman sums in our DFT code (96 atoms): 442 s on 16 vCPUs (AMD EPYC)."]}